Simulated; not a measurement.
{"formula": "RuIr2Ga4", "space_group": "I4/mmm", "property": "electric field gradients and quadrupole couplings", "method": {"name": "r²SCAN", "program": "dft", "known_error": "These runs use's own PAW data, which differ from the ground state's."}, "notes": ["The gradients are for atoms at rest. Vzz is the tensor's principal value of largest size. A coupling is the size of eQVzz/h, for the isotope's tabulated quadrupole moment Q (Stone, IAEA, INDC(NDS)-0833, 2021).", "Spin–orbit coupling is left out, which can move the gradients at and beside Ir. In our tests it moved some heavy elements' by next to nothing, and Bi's in Bi₂Se₃ by over half."], "caution": "Some of these results are doubtful; see the notes after them.", "values": {"sites": {"Ru": {"Vzz_1e21_V_per_m2": -3.27, "asymmetry": 0.0, "isotope": "101Ru", "quadrupole_coupling_size_MHz": 36.4, "highest_NQR_line_MHz": 10.9}, "Ir": {"Vzz_1e21_V_per_m2": -6.82, "asymmetry": 0.33, "Vzz_axis": "at right angles to c", "isotope": "191Ir", "quadrupole_coupling_size_MHz": 135, "highest_NQR_line_MHz": 68.5}, "Ga": {"Vzz_1e21_V_per_m2": 9.44, "asymmetry": 0.1, "isotope": "69Ga", "quadrupole_coupling_size_MHz": 39.0, "highest_NQR_line_MHz": 19.6}}}, "structure": {"cell": {"a": 5.978, "c": 5.916}, "sites": [["Ru", "2a", 0, 0, 0], ["Ir", "4c", 0, 0.5, 0], ["Ga", "8f", 0.25, 0.25, 0.25]], "relaxed_in": "r²SCAN", "starting_structure": "a calculated one from the Alexandria database"}, "ground_state": {"method": "r²SCAN", "program": "dft", "energy_above_hull_meV_per_atom": 83, "magnetic_order": "none"}, "notes_on_the_results": {"notes": ["By Löwdin's projections in the DFT code, Ir's d orbitals hold 8.16 electrons, and dxy + dx²−y² − (dxz + dyz)/2 − dz² is +0.09, with z along the axis of Vzz. These counts move charge from anions to cations, so they compare only between sites with like neighbours, and to about 0.03 electron. A positive imbalance makes Vzz more positive, but uneven p orbitals, which aren't counted, often outweigh it.", "The gradient at Ir is less sure than the known error says.", "At Ru and Ga, a coarser mesh of k-points may change the gradient by up to a quarter, or by 0.04 × 10²¹ V/m² where it is small."]}, "run_times": {"this_property": ["r²SCAN single point with electric field gradients (7 atoms, 16×16×16 k-mesh): 60 s on 4 vCPUs (Intel Xeon).", "r²SCAN single point with electric field gradients on a coarser k-mesh as a check (7 atoms, 1,944 k-points): 29 s on 4 vCPUs (Intel Xeon).", "r²SCAN single point (7 atoms, 864 k-points): 9 s on 4 vCPUs (AMD EPYC).", "Together these used 6.5 vCPU-minutes."]}}